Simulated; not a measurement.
{"formula": "SrCaGa2Sn2", "space_group": "P6_3/mmc", "property": "orbital make-up of the electronic states", "method": {"name": "r²SCAN, with Löwdin's projections of the states", "program": "our DFT code", "known_error": "In our tests on 61 crystals, our DFT code and VASP agreed within 0.05 eV on a centre and 1 point on a share nine times in ten, but another choice of orbitals often changes a share by 10 to 60% of itself, and typically moves a centre by 0.1 eV, or by 0.3 for an early metal's d and 0.7 for a metal's p."}, "notes": ["Our DFT code projects the states on free atoms' orbitals, made orthogonal by Löwdin's method, and our own script averages over energy, so counts and shares are approximate.", "A shell's centre is the mean energy of the middle 80% of its filled states, over all its element's atoms, and its marks are the means around their 10% and 90% points. Its count includes its share of the bonds, so a formally empty shell has one too.", "Energies are from the Fermi level, and states are counted down to −17 eV. A shell may have gaps between its marks, so its centre is a mean and needn't be a level. Weight in a distant band can pull a mark far out, and the centre too.", "Densities of states are of both spins, and are converged to about 5%, except beside narrow peaks and in dips. Those at the Fermi level are averaged over about 0.1 eV, so beside a steep edge they take in its tail.", "The rest of the states lies in shells that aren't named, such as most elements' outer s, or in no orbital, as between the atoms. Most metals' empty p shells aren't projected on, so their neighbours' counts and shares take in part of that weight.", "The empty d shells of Sr and Ca are projected on for the shares, and not for the counts.", "The d shells of Sr and Ca are wide enough to take in part of the neighbours' states, so their weight at the Fermi level can be too high.", "These states are calculated without spin–orbit coupling, which would split Sn 5p."], "caution": "The crystal's structure or ground state is in some doubt; see the notes after the results.", "structure": {"cell": {"a": 4.5, "c": 18.576}, "sites": [["Sr", "2b", 0, 0, 0.25], ["Ca", "2a", 0, 0, 0], ["Ga", "4f", "1/3", "2/3", 0.1536], ["Sn", "4f", "1/3", "2/3", 0.6089]], "relaxed_in": "r²SCAN", "starting_structure": "a calculated one from the Open Quantum Materials Database"}, "values": {"filled_shells": {"Ga 4s": {"electrons_per_atom": 1.3, "centre_eV": -6.65, "lower_mark_eV": -9.4, "upper_mark_eV": -3.0}, "Ga 4p": {"electrons_per_atom": 2.4, "centre_eV": -2.99, "lower_mark_eV": -7.8, "upper_mark_eV": -1.0}, "Sn 5s": {"electrons_per_atom": 1.4, "centre_eV": -7.75, "lower_mark_eV": -9.5, "upper_mark_eV": -3.8}, "Sn 5p": {"electrons_per_atom": 3.3, "centre_eV": -2.59, "lower_mark_eV": -6.3, "upper_mark_eV": -1.0}}, "states_at_the_fermi_level_per_eV_per_atom": 0.24, "mean_states_per_eV_per_atom_in_ranges_from_the_fermi_level": {"−1.5 to 0 eV": 0.32, "−0.3 to 0 eV": 0.2, "0 to 0.3 eV": 0.24, "0 to 1.5 eV": 0.38}, "shares_at_the_fermi_level_percent": {"Ga 4p": 27, "Sn 5p": 23, "Ca 3d": 19, "Sr 4d": 15, "Ga 4s": 9, "Sn 5s": 2, "the rest": 6}, "states_at_the_fermi_level_per_eV_per_atom_of_its_element": {"Sr 4d": 0.21, "Ca 3d": 0.27, "Ga 4s": 0.062, "Ga 4p": 0.19, "Sn 5s": 0.011, "Sn 5p": 0.17}}, "ground_state": {"method": "r²SCAN", "program": "our DFT code", "energy_above_hull_meV_per_atom": 47, "magnetic_order": "none"}, "notes_on_the_results": {"notes": ["Within 1.5 eV of the Fermi level the density of states, per eV and atom and averaged over about 0.1 eV, is highest (0.83) at the lower end of that range. Within 1.5 eV of the Fermi level it is lowest (0.17) at −0.50 eV.", "The remaining notes are on the crystal's structure and ground state.", "The crystal lies 47 meV per atom above another structure of this formula, one from OQMD in space group P6_3/mmc too but with its atoms arranged differently."]}, "run_times": {"this_property": ["Our DFT code, r²SCAN single point with density of states, 2 runs (12 atoms, 243 k-points, 1,156-point k-mesh for the density of states): 42 to 43 s each on 16 vCPUs (Intel Xeon).", "Of these, the runs added for the analysis of the shells (methods run: r²SCAN) used 11 vCPU-minutes.", "Of these, the runs added for the analysis of the Fermi level (methods run: r²SCAN) used 11 vCPU-minutes.", "A calculation may also rest on runs that weren't added for it."]}}